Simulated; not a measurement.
{"material": "amorphous Ge₁₄Sb₅Te₈₁", "nominal_atomic_percent": {"Ge": 14.0, "Sb": 5.0, "Te": 81.0}, "how_its_cells_were_made": "A learned potential (a NEP) cooled 6 melts of about 100 atoms (starting temperature 1200 K) at 0.7 K/ps, under 0.3 GPa, and another, PET-MAD, annealed them. VASP, in r²SCAN+rVV10 without spin, then relaxed each glass's atoms and volume at 0 K. The melts were cooled under a load, which was chosen to bring six trial glasses near their measured densities. So fast a quench leaves more disorder than a real glass has, and the composition may really crystallise or unmix.", "cell": "Number 5 of 6. One cell's values scatter about the glass's.", "atoms_in_the_cell": {"Ge": 14, "Sb": 4, "Te": 80}, "structure": {"method": "A learned potential's quench, last relaxed in r²SCAN+rVV10 by our DFT code.", "cubic_cell_side_angstrom": 15.178, "positions_angstrom": {"Ge": [[2.15, 1.83, 7.73], [14.36, 5.95, 13.48], [12.04, 8.24, 11.93], [12.23, 14.46, 13.2], [10.29, 13.9, 10.1], [0.2, 6.51, 9.94], [5.9, 11.37, 12.08], [14.37, 3.71, 0.64], [12.42, 6.44, 5.7], [8.81, 8.8, 13.08], [4.99, 7.9, 7.43], [0.88, 15.06, 12.21], [6.38, 7.75, 0.53], [6.21, 3.28, 6.26]], "Sb": [[2.88, 8.65, 1.42], [2.68, 2.9, 14.57], [3.75, 13.81, 9.5], [10.99, 10.94, 8.31]], "Te": [[2.81, 9.28, 4.26], [12.92, 2.94, 3.91], [1.01, 5.59, 1.0], [10.63, 4.65, 14.15], [5.5, 7.14, 4.84], [4.53, 6.19, 1.44], [12.81, 14.76, 3.3], [0.18, 11.14, 3.44], [5.89, 13.81, 2.09], [10.94, 4.3, 5.48], [6.04, 9.21, 10.55], [10.86, 1.12, 1.24], [14.27, 9.28, 0.18], [2.53, 7.22, 8.08], [12.83, 5.87, 11.08], [1.15, 11.42, 0.74], [8.58, 4.6, 11.3], [7.18, 10.14, 4.91], [8.64, 12.39, 8.83], [3.93, 4.89, 5.54], [12.36, 11.36, 0.19], [6.81, 7.1, 13.2], [12.12, 8.57, 4.11], [12.64, 12.1, 2.91], [8.06, 5.76, 5.28], [7.21, 2.13, 3.74], [13.55, 10.18, 5.89], [9.57, 8.88, 6.88], [2.09, 3.21, 3.49], [1.96, 9.95, 8.76], [0.91, 14.53, 7.99], [1.85, 13.75, 4.04], [8.91, 2.63, 14.98], [14.63, 3.25, 13.27], [1.55, 6.79, 12.35], [3.59, 11.3, 13.42], [8.18, 1.59, 8.01], [9.64, 3.92, 8.75], [14.35, 9.57, 12.01], [5.19, 10.12, 0.74], [5.5, 10.41, 8.04], [9.11, 1.05, 5.46], [14.56, 14.5, 14.32], [8.16, 4.72, 2.66], [3.7, 0.88, 3.84], [8.66, 7.6, 1.73], [11.7, 1.55, 11.99], [14.26, 0.16, 9.96], [9.78, 8.8, 10.68], [12.33, 12.88, 6.7], [11.86, 12.42, 11.57], [11.01, 8.17, 14.35], [6.38, 0.34, 15.12], [14.95, 5.99, 5.45], [1.91, 12.59, 11.39], [12.07, 4.83, 1.35], [11.75, 0.07, 8.29], [4.53, 0.95, 6.53], [3.5, 1.37, 10.1], [13.57, 3.77, 8.04], [6.33, 3.0, 11.13], [11.47, 7.2, 8.03], [2.48, 14.14, 1.25], [4.64, 11.36, 4.6], [14.44, 9.72, 9.14], [5.35, 2.83, 0.56], [14.12, 1.75, 6.15], [14.7, 7.23, 2.87], [6.1, 13.79, 11.17], [0.04, 1.7, 2.18], [8.5, 13.44, 3.05], [10.39, 13.98, 15.04], [7.95, 11.2, 13.73], [8.58, 10.7, 2.56], [6.87, 6.46, 8.6], [5.1, 4.3, 8.85], [0.64, 3.84, 9.73], [3.17, 0.3, 13.55], [3.4, 4.61, 12.36], [9.15, 0.53, 11.55]]}}, "density": {"method": "The volume that VASP's r²SCAN+rVV10 gave after the learned potential's quench.", "known_error": "It was about 4% under the measured density in 32 chalcogenide glasses and films.", "g_per_cm3": 5.56}, "thermal_conductivity": {"method": "Calculated by the harmonic theory of Allen and Feldman, in r²SCAN+rVV10 without spin, by our plane-wave PAW DFT code. That relaxed the cell's atoms again at its volume, to 0.003 eV/Å, and found its force constants by perturbation theory, at 300 eV and Γ. They were interpolated to 4×4×4 wavevectors. The long-ranged forces of the Born charges are left out in this cell, and the levels there are smeared by 0.05 eV. A mode's diffusivity sums its couplings to the others by the heat flux, and we gave that sum's delta function a Gaussian's standard deviation of 0.26 meV, which is four spacings of the lower half of the modes. The modes have Bose–Einstein statistics, and the structure is frozen at every temperature. Anharmonicity, the long free paths of sound waves, any electrons' heat and a film's interfaces are left out.", "known_error": "It usually reads low, and it failed its check on changes. For about 35 chalcogenide glasses and films at room temperature, it gave a median of about 0.75 of the measured value, and 0.6 to 1.15 for eight in ten. Most bulk selenides read about 0.7, as did Ge₂Sb₂Te₅, the best-measured film, while one laboratory's films and two Te-rich glasses mostly read high. It followed the changes among bulk Ge–Ga–Se glasses, but among like tellurides it did worse than assuming none. Other temperatures are unchecked, and many such glasses soften or crystallise below 600 K.", "cautions": ["Some of these results are doubtful; see the notes after them."], "at_300_k_w_per_m_k": 0.135, "along_x_y_and_z_at_300_k_w_per_m_k": [0.131, 0.138, 0.136], "by_temperature_w_per_m_k": {"100 K": 0.128, "150 K": 0.133, "200 K": 0.134, "250 K": 0.135, "300 K": 0.135, "400 K": 0.136, "500 K": 0.136, "600 K": 0.136}, "notes_on_the_results": {"cautions": ["In this cell, some interpolated modes away from Γ are imaginary, and are left out.", "Its response to a field was very uneven, or off by over 10% by the program's estimate, so it was run again without the field."]}}, "run_times": ["r²SCAN+rVV10 relaxation, perturbation theory with a field and Allen–Feldman sums in our DFT code (98 atoms): 2,848 s on 16 vCPUs (AMD EPYC).", "r²SCAN+rVV10 relaxation, perturbation theory and Allen–Feldman sums in our DFT code (98 atoms): 2,714 s on 16 vCPUs (AMD EPYC)."]}